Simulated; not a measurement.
{"formula": "Cs3NaBe2H8", "space_group": "P-3m1", "property": "effective masses", "method": {"name": "r²SCAN without spin–orbit coupling or phonons, as the bare bands' conductivity masses, averaged over each edge's carriers at 300 K", "program": "The DFT code and BoltzTraP2 26.3.1", "known_error": "In our tests against HSE06 with spin–orbit coupling, r²SCAN's mean masses were 8% off for the electrons of 12 semiconductors and 13% off for the holes of nine, which were mostly too light."}, "notes": ["A carrier's mass is the harmonic mean over directions.", "The distance to the next band is the least at one k-point, among the states within 0.1 eV of the edge.", "The remaining notes are on the crystal's structure and ground state.", "The gap in r²SCAN is typically 20 to 30% too narrow, by our tests."], "values": {"electron_mass_mₑ": 0.77, "electron_masses_by_direction_mₑ": {"in the ab plane": 0.89, "along c": 0.61}, "electron_density_of_states_mass_mₑ": 1.2, "effective_density_of_conduction_states_at_300_K_per_cm3": 3.3e+19, "conduction_bottom_at": "K", "distance_to_the_next_conduction_band_eV": 0.53, "hole_mass_mₑ": 2.0, "hole_masses_by_direction_mₑ": {"in the ab plane": 6.7, "along c": 0.81}, "hole_density_of_states_mass_mₑ": 3.1, "effective_density_of_valence_states_at_300_K_per_cm3": 1.4e+20, "valence_top_at": "Γ", "distance_to_the_next_valence_band_eV": 0.04}, "structure": {"cell": {"a": 5.884, "c": 7.988}, "sites": [["Cs", "1a", 0, 0, 0], ["Cs", "2d", "1/3", "2/3", 0.2899], ["Na", "1b", 0, 0, 0.5], ["Be", "2d", "1/3", "2/3", 0.7242], ["H", "2d", "1/3", "2/3", 0.9059], ["H", "6i", 0.1972, 0.8028, 0.6611]], "relaxed_in": "r²SCAN", "starting_structure": "a calculated one, made by putting other elements into a structure from the Materials Project or the Crystallography Open Database and relaxing it with the learned potential PET-OMat"}, "ground_state": {"method": "r²SCAN", "program": "dft", "energy_above_hull_meV_per_atom": 19, "magnetic_order": "none"}, "run_times": {"this_property": ["r²SCAN single point with band energies (14 atoms, 48 k-points, bands at 38 k-points): 9 s on 4 vCPUs (Intel Xeon).", "r²SCAN single point with band energies, 4 runs (14 atoms, 48 k-points): from 6 s to 13 s (both of those: bands at 320 k-points) on 16 vCPUs (Intel Xeon), summing to 35 s.", "BoltzTraP2, band interpolation and Boltzmann transport (14 atoms, 8 bands, 483 irreducible k-points): 9 s on 4 vCPUs (Intel Xeon).", "Together these used 11 vCPU-minutes."]}}